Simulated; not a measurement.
{"formula": "ZrFe2P2", "space_group": "I4/mmm", "property": "orbital make-up of the electronic states", "method": {"name": "r²SCAN, with Löwdin's projections of the states", "program": "our DFT code", "known_error": "In our tests on 61 crystals, our DFT code and VASP agreed within 0.05 eV on a centre and 1 point on a share nine times in ten, but another choice of orbitals often changes a share by 10 to 60% of itself, and typically moves a centre by 0.1 eV, or by 0.3 for an early metal's d and 0.7 for a metal's p."}, "notes": ["Our DFT code projects the states on free atoms' orbitals, made orthogonal by Löwdin's method, and our own script averages over energy, so counts and shares are approximate.", "A shell's centre is the mean energy of the middle 80% of its filled states, over all its element's atoms, and its marks are the means around their 10% and 90% points. Its count includes its share of the bonds, so a formally empty shell has one too.", "Energies are from the Fermi level, and states are counted down to −12 eV, or −17 for Zr 4d and P 3p. A shell may have gaps between its marks, so its centre is a mean and needn't be a level. Weight in a distant band can pull a mark far out, and the centre too.", "Densities of states are of both spins, and are converged to about 5%, except beside narrow peaks and in dips. Those at the Fermi level are averaged over about 0.1 eV, so beside a steep edge they take in its tail.", "The rest of the states lies in shells that aren't named, such as most elements' outer s, or in no orbital, as between the atoms. Most metals' empty p shells aren't projected on, so their neighbours' counts and shares take in part of that weight.", "The remaining notes are on the crystal's structure and ground state.", "r²SCAN puts the magnetic metals Cr, Fe and Co too low in energy beside many of their compounds, so one that has been made can seem unstable, most of all where that element is among its competing phases.", "In square sheets of Fe in tetrahedra, r²SCAN gives moments that are too large, and often a gap. Real crystals with such sheets are mostly metals, with smaller moments or, as in FeSe and LiFeAs, no magnetic order."], "caution": "The crystal's structure or ground state is in some doubt; see the notes after the results.", "values": {"filled_shells": {"Zr 4d": {"electrons_per_atom": 3.2, "centre_eV": -3.36, "lower_mark_eV": -8.8, "upper_mark_eV": -0.6}, "Fe 3d": {"electrons_per_atom": 7.1, "centre_eV": -2.31, "lower_mark_eV": -5.3, "upper_mark_eV": -0.7}, "P 3p": {"electrons_per_atom": 3.5, "centre_eV": -5.82, "lower_mark_eV": -8.3, "upper_mark_eV": -3.6}}, "states_at_the_fermi_level_per_eV_per_atom": 0.36, "mean_states_per_eV_per_atom_in_ranges_from_the_fermi_level": {"−1.5 to 0 eV": 0.8, "−0.3 to 0 eV": 0.42, "0 to 0.3 eV": 0.4, "0 to 1.5 eV": 0.59}, "shares_at_the_fermi_level_percent": {"Fe 3d": 57, "Zr 4d": 26, "P 3p": 7, "the rest": 10}, "states_at_the_fermi_level_per_eV_per_atom_of_its_element": {"Zr 4d": 0.47, "Fe 3d": 0.51, "P 3p": 0.065}}, "structure": {"cell": {"a": 3.705, "c": 9.18}, "sites": [["Zr", "2a", 0, 0, 0], ["Fe", "4d", 0, 0.5, 0.25], ["P", "4e", 0, 0, 0.3737]], "relaxed_in": "r²SCAN", "starting_structure": "a calculated one, made by putting other elements into a structure from the Materials Project or the Crystallography Open Database and relaxing it with the learned potential PET-OMat"}, "ground_state": {"method": "r²SCAN", "program": "our DFT code", "energy_above_hull_meV_per_atom": 46, "magnetic_order": "antiferromagnetic", "kind_of_order_is_decided_in_this_method": false}, "notes_on_the_results": {"notes": ["Within 1.5 eV of the Fermi level the density of states, per eV and atom and averaged over about 0.1 eV, is highest (1.34) at +0.90 eV. It stays above half of that from +0.73 to +1.13 eV. Within 1.5 eV of the Fermi level it is lowest (0.30) at +1.30 eV.", "The remaining notes are on the crystal's structure and ground state.", "The magnetic order is undecided, since the lowest states are too close to rank with confidence. DFT often gives a metal weak moments that the real one lacks, so this one's may not be real."]}, "run_times": {"this_property": ["Our DFT code, r²SCAN single point with density of states (10 atoms, 400 k-points, 2,268-point k-mesh for the density of states, spin-polarised): 27 s on 16 vCPUs (Intel Xeon)."]}}